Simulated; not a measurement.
{"material": "amorphous SiO₂/largely crystalline HfO₂ with an oxide layer of 75% Ba and 25% Dy", "family": "dipole layers between amorphous silica and largely crystalline hafnia", "design": {"dopant": "Ba", "codopant": "Dy", "share": 25}, "added_cations_1e14_per_cm2": {"Ba": 5.44, "Dy": 1.81}, "method": "Learned potentials made this structure. NEP89 quenched the two films, and PET-MAD relaxed them, and then, with every mass set to 25 u, melted the middle of the stack at 5000 K, held it at 3200 K for 4.5 ps, cooled it to 1400 K in 9 ps and then to 100 K, and relaxed it. r²SCAN in our DFT code at 500 eV (PAW, Γ point, dipole correction) then relaxed it for up to 12 steps, towards 0.12 eV/Å. Atoms tagged 0 stayed where the potentials put them, and those tagged 2 moved as one body. The undoped stacks' and crystalline oxides' values were calculated beforehand in our DFT code, with the same PAW files. A threshold shift is the vacuum step of a blank, which is the same stack with a layer of HfO₂, less this stack's. The learned potential is poor for open 4f shells, so it melted Y in place of Dy, and only the DFT relaxation tells the two apart. There Dy is trivalent, with its 4f electrons held in the core, so their levels are left out of the gap.", "check_against_measurements": "This method missed its check: for six elements, differences between mean shifts were 0.32 V off, where 0.25 was allowed and predicting no change gives 0.44. That supports a large change's direction, and not its size. The other quantities are unchecked. No measured shift was compared for Ba. Measured with Dy alone, in other stacks: about −0.25 V from a 1 nm cap, of which an unknown share reached the interface (Van Elshocht et al., Journal of Vacuum Science and Technology B 27, 209, 2009).", "limits": "There is no silicon channel, gate metal or fixed charge, and the layer was put at the interface by hand. The potentials have no explicit long-range electrostatics. PET-MAD's energies favour large dipoles more than r²SCAN's do, so it probably exaggerates differences between layers. The slab's free faces can set its gap. The melt's height is fixed by an assumed volume for each oxide, which the added thickness mostly repeats.", "note": "This is one small glass. Its step scatters from glass to glass by 0.6 to 1.2 V, depending on the layer, so only the mean of many is a prediction. A state's shares are as our DFT code divides it among the atoms, and another division would give other shares.", "caution": "Some of these results are doubtful; see the notes after them.", "zero_of_the_shifts": "The blank only adds HfO₂ to HfO₂, which should shift nothing, yet its vacuum step lies 0.26 ± 0.05 V from that of the stack with no layer, for an unknown cause. So the zero of these shifts is unsure by about that much, and those from the blank were mostly more negative than the measured ones.", "threshold_shift_of_all_cells_V": {"mean": -1.202, "standard_error": 0.08, "cells": 128, "mean_from_the_stack_with_no_layer": -0.937}, "r2SCAN": {"vacuum_step_hafnia_less_silica_eV": -0.484, "slab_gap_eV": 3.83, "highest_filled_state_shares": {"O": 0.92, "Si": 0.0, "Hf": 0.01, "Ba": 0.05, "Dy": 0.02}, "lowest_empty_state_shares": {"O": 0.56, "Si": 0.03, "Hf": 0.1, "Ba": 0.28, "Dy": 0.03}, "threshold_shift_V": -0.523, "largest_force_left_eV_per_angstrom": 0.195, "dopants": {"Ba": {"effective_coordination_number": 4.9, "oxygen_bond_angstrom": 2.648, "share_of_its_oxygens_on_Si": 0.42, "share_of_its_oxygens_on_Hf": 0.54}, "Dy": {"effective_coordination_number": 5.08, "oxygen_bond_angstrom": 2.233, "share_of_its_oxygens_on_Si": 0.17, "share_of_its_oxygens_on_Hf": 0.75}}, "Si_O_Si_bridges": 45, "oxygens_on_one_Si": 6, "O_O_bonds": 0}, "structure_from_the_learned_potentials": {"cell_angstrom": [10.5, 10.5, 30.0], "elements": "O Si O Si O O O O O O Si O Si O O O O Si O Si O O O Si O O Si O O O O Si Si Si O O Si O Si O O O O O O O Si Si Si O Si O Si Si O Si O O O O Si O Si Si O O O O O O Si O O Hf O O Hf Hf Hf Hf O Hf O O Hf O Hf Hf Hf Hf O Hf O O O Hf O O Hf Hf O O O O O O O O O O O Hf Hf O O O O O Hf O Hf Hf O Hf Hf O O O Hf O O O O O O O Hf O O O O O O O Ba O Ba O Ba O O O Ba Ba O O Dy O O Dy Ba", "tags": "01110011101001001010010001100110000011100011000111010000011110111111101121121222211212222111122112211222212212121121222121121112222112111112121111111111111111111", "positions_angstrom": [[3.092, 1.121, 7.797], [0.475, 9.576, 10.362], [5.295, 6.088, 10.09], [6.69, 10.485, 10.837], [2.183, 6.984, 6.006], [3.866, 6.94, 8.046], [1.508, 2.142, 9.851], [10.007, 8.565, 9.535], [3.821, 9.861, 13.845], [9.058, 6.115, 8.715], [4.628, 0.458, 13.037], [5.565, 9.463, 7.639], [1.804, 0.98, 8.762], [10.467, 6.434, 10.902], [3.583, 2.873, 5.983], [0.832, 9.074, 6.644], [9.466, 2.845, 10.519], [8.568, 6.41, 7.205], [1.829, 10.045, 9.589], [7.041, 9.083, 8.2], [3.903, 4.361, 8.28], [1.69, 6.511, 12.733], [1.005, 6.893, 8.317], [4.42, 4.039, 6.766], [9.868, 6.897, 6.315], [6.334, 7.911, 12.036], [7.527, 1.197, 13.353], [9.535, 0.22, 5.636], [8.294, 2.97, 8.266], [0.642, 2.251, 12.385], [5.192, 0.178, 11.498], [8.001, 0.454, 6.169], [0.483, 0.132, 6.371], [3.167, 1.306, 6.192], [6.786, 10.088, 5.431], [8.024, 4.979, 6.582], [2.881, 5.705, 11.969], [9.755, 7.246, 13.382], [6.622, 3.844, 11.922], [7.524, 7.674, 7.446], [7.779, 2.079, 5.99], [0.487, 0.898, 7.818], [6.934, 9.234, 9.817], [7.148, 3.85, 10.411], [7.997, 10.326, 7.698], [5.934, 3.531, 6.972], [3.774, 6.914, 6.402], [8.027, 2.659, 9.793], [4.044, 3.373, 13.156], [0.823, 8.824, 11.779], [7.532, 3.424, 6.914], [4.266, 6.36, 12.464], [3.947, 5.738, 9.153], [5.308, 9.598, 6.042], [4.627, 8.132, 5.69], [0.841, 7.464, 6.793], [4.285, 0.281, 5.624], [7.168, 1.31, 10.014], [7.677, 0.059, 12.155], [10.18, 0.416, 10.731], [0.25, 1.94, 10.893], [4.343, 5.45, 5.938], [10.268, 6.95, 9.384], [5.698, 6.532, 11.648], [7.546, 2.803, 12.843], [2.734, 4.228, 12.65], [3.622, 1.785, 13.117], [2.789, 5.69, 10.337], [8.65, 0.836, 14.4], [1.712, 0.873, 5.559], [0.353, 7.324, 12.253], [5.993, 0.914, 13.904], [3.717, 3.095, 22.562], [3.886, 6.612, 20.511], [6.448, 1.451, 17.03], [8.918, 8.341, 24.517], [1.253, 8.336, 19.418], [10.215, 3.09, 24.145], [2.303, 8.342, 23.044], [4.967, 3.09, 24.147], [6.438, 10.09, 22.755], [6.519, 1.332, 19.181], [7.952, 10.272, 18.786], [8.967, 6.59, 22.559], [9.141, 10.057, 20.444], [8.917, 1.343, 24.517], [10.214, 6.59, 24.145], [10.216, 10.089, 24.146], [7.552, 1.34, 23.041], [1.313, 4.984, 19.093], [2.586, 8.355, 20.981], [1.686, 2.995, 16.731], [5.803, 5.083, 17.276], [8.967, 10.089, 22.56], [3.669, 8.343, 24.52], [6.648, 4.733, 19.077], [2.585, 1.3, 20.888], [3.668, 4.847, 24.521], [2.302, 4.844, 23.045], [3.929, 3.042, 20.386], [10.313, 4.851, 20.566], [0.859, 4.841, 24.567], [3.668, 1.344, 24.52], [8.918, 4.842, 24.518], [1.19, 6.592, 22.756], [0.122, 6.69, 18.886], [8.968, 3.091, 22.559], [6.111, 8.34, 24.565], [7.908, 3.088, 18.866], [6.44, 3.09, 22.756], [2.703, 6.766, 18.909], [4.966, 10.09, 24.146], [1.322, 1.187, 19.198], [7.856, 8.378, 20.838], [6.11, 1.34, 24.568], [3.36, 2.271, 16.031], [1.189, 3.091, 22.758], [1.189, 10.092, 22.757], [7.553, 4.84, 23.041], [7.809, 1.339, 20.885], [2.302, 1.342, 23.045], [9.117, 6.607, 20.424], [4.722, 4.009, 14.455], [7.552, 8.341, 23.042], [4.037, 10.046, 20.427], [0.09, 9.936, 18.938], [5.064, 8.156, 20.202], [3.717, 10.092, 22.561], [4.966, 6.59, 24.145], [6.438, 6.59, 22.754], [3.718, 6.593, 22.561], [5.312, 3.004, 18.837], [1.197, 1.058, 17.16], [0.86, 8.341, 24.569], [0.392, 2.968, 15.26], [0.185, 3.153, 18.627], [9.259, 3.124, 20.407], [5.303, 10.241, 18.828], [7.815, 4.797, 20.909], [0.86, 1.34, 24.569], [10.317, 1.367, 20.558], [6.11, 4.839, 24.567], [2.545, 4.818, 20.815], [10.357, 8.301, 20.84], [10.115, 4.308, 13.381], [6.729, 5.398, 12.366], [9.059, 1.413, 16.866], [5.079, 4.997, 20.335], [4.068, 6.409, 16.083], [5.841, 8.236, 16.573], [2.638, 9.975, 18.959], [5.083, 1.345, 20.716], [7.484, 8.397, 14.104], [4.212, 10.298, 16.544], [7.727, 6.471, 18.907], [2.625, 2.911, 18.86], [5.274, 3.119, 16.469], [1.9, 4.948, 17.126], [5.091, 3.395, 11.902], [6.651, 8.442, 18.606], [1.303, 0.661, 14.11]]}, "structure_after_r2SCAN": {"cell_angstrom": [10.5, 10.5, 30.0], "elements": "O Si O Si O O O O O O Si O Si O O O O Si O Si O O O Si O O Si O O O O Si Si Si O O Si O Si O O O O O O O Si Si Si O Si O Si Si O Si O O O O Si O Si Si O O O O O O Si O O Hf O O Hf Hf Hf Hf O Hf O O Hf O Hf Hf Hf Hf O Hf O O O Hf O O Hf Hf O O O O O O O O O O O Hf Hf O O O O O Hf O Hf Hf O Hf Hf O O O Hf O O O O O O O Hf O O O O O O O Ba O Ba O Ba O O O Ba Ba O O Dy O O Dy Ba", "tags": "01110011101001001010010001100110000011100011000111010000011110111111101121121222211212222111122112211222212212121121222121121112222112111112121111111111111111111", "positions_angstrom": [[3.092, 1.121, 7.797], [0.708, 9.409, 10.403], [5.293, 6.009, 10.09], [6.7, 10.422, 10.768], [2.183, 6.984, 6.006], [3.866, 6.94, 8.046], [1.538, 2.059, 9.926], [10.075, 8.545, 9.617], [3.968, 9.541, 13.758], [9.058, 6.115, 8.715], [4.69, 0.199, 12.976], [5.565, 9.463, 7.639], [1.804, 0.98, 8.762], [10.432, 6.316, 10.887], [3.583, 2.873, 5.983], [0.832, 9.074, 6.644], [9.444, 2.341, 10.41], [8.568, 6.41, 7.205], [1.904, 9.989, 9.482], [7.041, 9.083, 8.2], [3.903, 4.361, 8.28], [1.641, 6.121, 12.754], [1.005, 6.893, 8.317], [4.42, 4.039, 6.766], [9.868, 6.897, 6.315], [6.334, 7.781, 12.036], [7.605, 1.073, 13.282], [9.535, 0.22, 5.636], [8.294, 2.97, 8.266], [0.618, 2.345, 12.462], [5.226, -0.041, 11.444], [8.001, 0.454, 6.169], [0.483, 0.132, 6.371], [3.167, 1.306, 6.192], [6.786, 10.088, 5.431], [8.024, 4.979, 6.582], [2.903, 5.481, 11.941], [9.924, 7.389, 13.398], [6.714, 3.718, 11.969], [7.524, 7.674, 7.446], [7.779, 2.079, 5.99], [0.487, 0.898, 7.818], [6.991, 9.151, 9.802], [7.348, 3.78, 10.502], [7.997, 10.326, 7.698], [5.934, 3.531, 6.972], [3.774, 6.914, 6.402], [8.008, 2.522, 9.758], [4.118, 3.023, 13.0], [1.23, 8.463, 11.636], [7.532, 3.424, 6.914], [4.235, 6.215, 12.463], [3.947, 5.738, 9.153], [5.308, 9.598, 6.042], [4.627, 8.132, 5.69], [0.841, 7.464, 6.793], [4.285, 0.281, 5.624], [6.992, 1.268, 9.893], [7.756, 0.053, 12.01], [10.605, 0.192, 11.171], [0.32, 1.83, 11.014], [4.343, 5.45, 5.938], [10.272, 6.919, 9.403], [5.675, 6.414, 11.668], [7.614, 2.707, 12.934], [2.867, 3.968, 12.534], [3.616, 1.465, 12.923], [2.78, 5.615, 10.318], [8.671, 0.648, 14.352], [1.712, 0.873, 5.559], [0.45, 7.122, 12.228], [6.042, 0.781, 13.82], [3.945, 2.067, 22.367], [4.1, 5.592, 20.325], [6.754, 0.366, 16.826], [9.146, 7.313, 24.322], [1.467, 7.316, 19.241], [10.442, 2.062, 23.95], [2.531, 7.315, 22.849], [5.194, 2.063, 23.951], [6.666, 9.063, 22.56], [6.752, 0.312, 18.947], [8.195, 9.235, 18.588], [9.195, 5.562, 22.364], [9.362, 9.038, 20.257], [9.145, 0.315, 24.322], [10.442, 5.562, 23.95], [10.444, 9.062, 23.951], [7.779, 0.312, 22.846], [1.512, 3.966, 18.935], [2.807, 7.313, 20.788], [2.138, 1.971, 16.636], [6.242, 4.021, 16.979], [9.194, 9.061, 22.364], [3.896, 7.315, 24.325], [6.913, 3.685, 18.845], [2.829, 0.284, 20.689], [3.896, 3.819, 24.326], [2.53, 3.816, 22.85], [4.214, 2.053, 20.185], [10.534, 3.848, 20.382], [1.087, 3.813, 24.372], [3.896, 0.316, 24.324], [9.146, 3.814, 24.322], [1.417, 5.564, 22.561], [0.324, 5.681, 18.689], [9.196, 2.063, 22.363], [6.339, 7.312, 24.37], [8.19, 2.058, 18.643], [6.668, 2.062, 22.561], [2.916, 5.726, 18.707], [5.194, 9.062, 23.951], [1.555, 0.176, 19.076], [8.07, 7.358, 20.64], [6.338, 0.312, 24.372], [3.836, 1.382, 15.919], [1.417, 2.063, 22.562], [1.417, 9.065, 22.562], [7.78, 3.812, 22.846], [8.034, 0.318, 20.675], [2.529, 0.314, 22.85], [9.321, 5.592, 20.225], [4.743, 3.484, 14.389], [7.779, 7.313, 22.847], [4.273, 9.031, 20.244], [0.328, 8.946, 18.746], [5.279, 7.129, 19.988], [3.945, 9.064, 22.366], [5.193, 5.562, 23.95], [6.666, 5.562, 22.559], [3.946, 5.566, 22.366], [5.578, 1.994, 18.6], [1.615, 0.056, 17.014], [1.088, 7.313, 24.374], [0.739, 1.976, 15.255], [0.435, 2.074, 18.547], [9.493, 2.09, 20.233], [5.522, 9.233, 18.648], [8.039, 3.76, 20.696], [1.088, 0.312, 24.374], [10.546, 0.32, 20.428], [6.338, 3.812, 24.372], [2.779, 3.811, 20.633], [10.575, 7.288, 20.647], [10.667, 4.039, 14.16], [6.647, 5.263, 12.428], [9.409, 0.442, 16.76], [5.305, 4.0, 20.06], [4.357, 5.434, 16.103], [6.058, 7.347, 16.389], [2.867, 8.932, 18.799], [5.316, 0.349, 20.509], [7.474, 8.137, 14.14], [4.245, 9.368, 16.434], [7.95, 5.461, 18.706], [2.877, 1.953, 18.69], [5.795, 2.106, 16.031], [1.966, 3.962, 16.913], [5.231, 3.115, 11.816], [6.872, 7.45, 18.432], [1.312, 0.102, 13.681]]}, "notes_on_the_results": {"known_limit": "Where our DFT code holds a lanthanide's 4f shell in the core, it uses pslibrary's PAW files with an added f projector. That projector was set by agreement with VASP, so a repeat in VASP isn't wholly independent. "}, "run_times": ["melt and quench of 2 cells with the learned potential PET-MAD, 64 runs (161 atoms): 2,192 to 5,043 s each on 4 vCPUs (AMD EPYC, Intel Xeon).", "r²SCAN relaxation in our DFT code, 128 runs (161 atoms): 113 to 1,314 s each on 16 vCPUs (AMD EPYC, Intel Xeon).", "HSE06 single point in our DFT code, 4 runs (161 atoms): 537 to 1,134 s each on 16 vCPUs (AMD EPYC, Intel Xeon)."]}